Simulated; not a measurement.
{"formula": "ZnSnSi2O6", "space_group": "C2/c", "property": "Mössbauer parameters", "of": {"nucleus": "119Sn"}, "method": {"name": "r²SCAN", "program": "dft", "known_error": "In our tests its isomer shifts missed 27 measured ones by 0.12 mm/s on average, and its splittings were typically a quarter off, and too large for tin(II)."}, "notes": ["The parameters are for atoms at rest. Velocities are for the γ ray of 23.87 keV. The splitting has the sign of eQVzz, for the excited level's tabulated quadrupole moment Q of −132 mb (Stone, IAEA, INDC(NDS)-0833, 2021).", "The isomer shift is against CaSnO₃ or SnO₂, from the density at the nucleus by a straight line that is fitted to the measured shifts of 27 sites. How well it ranks similar crystals hasn't been tested.", "Spin–orbit coupling is left out, which can move the gradients at and beside Sn. In our tests it moved some heavy elements' by next to nothing, and Bi's in Bi₂Se₃ by over half.", "The remaining notes are on the crystal's structure and ground state.", "The gap in r²SCAN is typically 20 to 30% too narrow, by our tests."], "values": {"sites": {"Sn": {"isomer_shift_mm_per_s": 3.21, "quadrupole_splitting_mm_per_s": 1.92, "Vzz_1e21_V_per_m2": -22.3, "asymmetry": 0.46, "Vzz_axis": "along b"}}}, "structure": {"cell": {"a": 10.816, "b": 9.629, "c": 5.438, "beta": 110.21}, "sites": [["Zn", "4e", 0, 0.2132, 0.25], ["Sn", "4e", 0, 0.6498, 0.25], ["Si", "8f", 0.2285, 0.0944, 0.7193], ["O", "8f", 0.0905, 0.1812, 0.6179], ["O", "8f", 0.1441, 0.3071, 0.1671], ["O", "8f", 0.2278, 0.0084, 0.4586]], "relaxed_in": "r²SCAN", "starting_structure": "a calculated one from the Alexandria database"}, "ground_state": {"method": "r²SCAN", "program": "dft", "energy_above_hull_meV_per_atom": 86, "magnetic_order": "none"}, "notes_on_the_results": {"notes": ["By Löwdin's projections, Sn's valence shell holds 1.70 s and 1.36 p electrons, of which the p orbital along the axis of Vzz holds 0.62 electrons, and the two across it 0.37 each on average. These counts move charge from anions to cations, so they compare only between sites with like neighbours, and to about 0.03 electron. In our tests such counts followed large changes of a gradient, but not always those of about 10%. In a few test crystals an s electron was worth about +3.6 mm/s of shift, and a p electron −0.4."]}, "run_times": {"this_property": ["r²SCAN single point with electric field gradients (20 atoms, 144 k-points): 5 s on 16 vCPUs (AMD EPYC).", "r²SCAN single point (20 atoms, 144 k-points): 12 s on 16 vCPUs (AMD EPYC).", "Together these used 4.5 vCPU-minutes."]}}